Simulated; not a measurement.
{"formula": "SrScPt2In", "space_group": "I-4m2", "property": "orbital make-up of the electronic states", "method": {"name": "r²SCAN, with Löwdin's projections of the states", "program": "our DFT code", "known_error": "In our tests on 61 crystals, our DFT code and VASP agreed within 0.05 eV on a centre and 1 point on a share nine times in ten, but another choice of orbitals often changes a share by 10 to 60% of itself, and typically moves a centre by 0.1 eV, or by 0.3 for an early metal's d and 0.7 for a metal's p."}, "notes": ["Our DFT code projects the states on free atoms' orbitals, made orthogonal by Löwdin's method, and our own script averages over energy, so counts and shares are approximate.", "A shell's centre is the mean energy of the middle 80% of its filled states, over all its element's atoms, and its marks are the means around their 10% and 90% points. Its count includes its share of the bonds, so a formally empty shell has one too.", "Energies are from the Fermi level, and states are counted down to −12 eV, or −17 for Sc 3d, In 5s and In 5p. A shell may have gaps between its marks, so its centre is a mean and needn't be a level. Weight in a distant band can pull a mark far out, and the centre too.", "Densities of states are of both spins, and are converged to about 5%, except beside narrow peaks and in dips. Those at the Fermi level are averaged over about 0.1 eV, so beside a steep edge they take in its tail.", "The rest of the states lies in shells that aren't named, such as most elements' outer s, or in no orbital, as between the atoms. Most metals' empty p shells aren't projected on, so their neighbours' counts and shares take in part of that weight.", "The empty d shell of Sr is projected on for the shares, and not for the counts.", "The d shells of Sr and Sc are wide enough to take in part of the neighbours' states, so their weight in the filled states and at the Fermi level can be too high.", "These states are calculated without spin–orbit coupling, which would split In 5p and Pt 5d."], "structure": {"cell": {"a": 4.358, "c": 12.034}, "sites": [["Sr", "2a", 0, 0, 0], ["Sc", "2c", 0, 0.5, 0.25], ["Pt", "4e", 0, 0, 0.39], ["In", "2d", 0, 0.5, 0.75]], "relaxed_in": "r²SCAN", "starting_structure": "a calculated one from the Alexandria database"}, "values": {"filled_shells": {"Sc 3d": {"electrons_per_atom": 1.8, "centre_eV": -2.48, "lower_mark_eV": -5.0, "upper_mark_eV": -0.3}, "Pt 5d": {"electrons_per_atom": 9.1, "centre_eV": -3.43, "lower_mark_eV": -4.5, "upper_mark_eV": -2.3}, "In 5s": {"electrons_per_atom": 1.3, "centre_eV": -6.06, "lower_mark_eV": -7.8, "upper_mark_eV": -1.3}, "In 5p": {"electrons_per_atom": 2.4, "centre_eV": -2.99, "lower_mark_eV": -5.3, "upper_mark_eV": -0.3}}, "states_at_the_fermi_level_per_eV_per_atom": 0.57, "mean_states_per_eV_per_atom_in_ranges_from_the_fermi_level": {"−1.5 to 0 eV": 0.39, "−0.3 to 0 eV": 0.62, "0 to 0.3 eV": 0.6, "0 to 1.5 eV": 0.64}, "shares_at_the_fermi_level_percent": {"Sc 3d": 26, "In 5p": 23, "Sr 4d": 16, "Pt 5d": 14, "In 5s": 2, "the rest": 19}, "states_at_the_fermi_level_per_eV_per_atom_of_its_element": {"Sr 4d": 0.45, "Sc 3d": 0.75, "Pt 5d": 0.2, "In 5s": 0.055, "In 5p": 0.64}}, "ground_state": {"method": "r²SCAN", "program": "our DFT code", "energy_above_hull_meV_per_atom": 59, "magnetic_order": "none"}, "notes_on_the_results": {"notes": ["Within 1.5 eV of the Fermi level the density of states, per eV and atom and averaged over about 0.1 eV, is highest (0.81) at +0.45 eV. Within 1.5 eV of the Fermi level it is lowest (0.14) at −0.90 eV."]}, "run_times": {"this_property": ["Our DFT code, r²SCAN single point with density of states, 2 runs (5 atoms, 9×9×9 k-mesh, 16×16×16 k-mesh for the density of states): 2.0 to 2.6 min each on 4 vCPUs (Intel Xeon).", "Of these, the runs added for the analysis of the shells (methods run: r²SCAN) used 8.1 vCPU-minutes.", "Of these, the runs added for the analysis of the Fermi level (methods run: r²SCAN) used 10 vCPU-minutes.", "A calculation may also rest on runs that weren't added for it."]}}